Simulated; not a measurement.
{"material": "amorphous InPO₄ on GaN", "family": "amorphous insulators on GaN and silicon carbide", "design": {"channel": "GaN", "host": "P", "guest": "In", "share": 0.5, "nitrogen": 0}, "what": "one cell of amorphous InPO₄", "formula": "In19O76P19", "method": "Quenched from the melt with the learned potential PET-MAD, which also gave the vibrations, and relaxed with its cell in r²SCAN (our DFT code). The gap with vibrations is from one snapshot, so its difference from the gap at rest is noisy. A gap is at Γ. It passes over one filled level for every 20 anions, and up to as many empty ones that are spread over fewer than ten atoms. The optical permittivity is from r²SCAN in VASP.", "check_against_measurements": {"summary": "Barriers for holes were compared with 18 photoemission values from three groups, mostly of simple oxides on GaN. A change of insulator within one group's values was 0.63 eV off, against 1.03 eV for predicting no change, but among the metal oxides alone it was hardly better than predicting no change. Barriers for electrons failed the same check (1.6 eV off, no better than no change), and oxynitrides, the interface's own dipole and the other properties are unchecked.", "properties": {"barrier for holes": {"bar": "missed, with an error in a change of 0.63 eV, where 0.5 was allowed and predicting no change gives 1.03", "least_change_taken_as_resolved": "0.65 eV"}}, "failed": {"barrier for electrons": "an error in a change of 1.63 eV, against a bar of 0.50 and 1.60 for predicting no change"}}, "known_limit": "Against 12 measured cases on GaN and SiC, ten of this method's conduction edges were within about 0.8 eV, as often high as low. MgO's was about 3 eV too low, and that of an oxide of Al and Ti 1.5 eV too high. So a change in the barrier for electrons between insulators was no better than predicting none.", "caveats": ["By our own rule, a cell is partly crystallised if its cations' strongest Bragg peak is over half a perfect crystal's. Glassy ones have 0.15 to 0.4 of it, and some lie between.", "The hybrid's gaps of these glasses can miss those of real films by about 2 eV either way. Silica's is 9.9 eV against a measured 8.9 (Afanas'ev and Stesmans, 2000), and MgO's barriers on GaN are 2.3 eV for holes and 0.1 for electrons, against a measured 1.2 and 2.8 (Supardan and colleagues, 2019)."], "quench_ps": 14.1, "partly_crystallised": false, "density_g_cm3": 3.999, "optical_permittivity_zz": 2.653, "gap_ev": {"r2scan": 3.149, "hse06": 4.288, "dielectric_dependent_pbe0": 6.349, "dielectric_dependent_pbe0_with_vibrations": 5.982}, "cations": {"In": {"anions_around": 5.421, "median_bond_angstrom": 2.15}, "P": {"anions_around": 4.0, "median_bond_angstrom": 1.538}}, "largest_force_left_ev_angstrom": 0.043, "structure_from_learned_potential": {"lattice_angstrom": [[11.957, 0.0, 0.0], [0.0, 11.957, 0.0], [0.0, 0.0, 11.957]], "sites_fractional": [["O", 0.8338, 0.7372, 0.5978], ["O", 0.3333, 0.0892, 0.5709], ["O", 0.1934, 0.1997, 0.3529], ["P", 0.2361, 0.5562, 0.5266], ["In", 0.2469, 0.5041, 0.2005], ["O", 0.0175, 0.8153, 0.4274], ["O", 0.9881, 0.175, 0.8819], ["P", 0.0075, 0.4892, 0.3162], ["In", 0.3949, 0.0455, 0.2081], ["O", 0.6034, 0.6771, 0.9777], ["In", 0.1835, 0.8244, 0.4975], ["O", 0.0966, 0.5597, 0.257], ["O", 0.6081, 0.4289, 0.4423], ["In", 0.6474, 0.2648, 0.9955], ["In", 0.6893, 0.1994, 0.6397], ["In", 0.1849, 0.321, 0.478], ["P", 0.6875, 0.2244, 0.3414], ["O", 0.9521, 0.5604, 0.407], ["In", 0.4552, 0.861, 0.4502], ["O", 0.8261, 0.0501, 0.9313], ["O", 0.5545, 0.4661, 0.638], ["O", 0.7144, 0.5882, 0.8244], ["P", 0.6119, 0.9828, 0.0465], ["P", 0.6539, 0.4504, 0.5603], ["O", 0.4046, 0.1039, 0.0429], ["O", 0.4299, 0.2149, 0.2594], ["O", 0.2368, 0.1531, 0.926], ["In", 0.116, 0.06, 0.8476], ["O", 0.7087, 0.1148, 0.2781], ["P", 0.4792, 0.2518, 0.7737], ["O", 0.9437, 0.0212, 0.7595], ["O", 0.2107, 0.3228, 0.1785], ["O", 0.5903, 0.2792, 0.8326], ["O", 0.5404, 0.6685, 0.1963], ["O", 0.2717, 0.5605, 0.8245], ["P", 0.49, 0.3172, 0.2113], ["P", 0.2065, 0.0779, 0.5843], ["O", 0.5678, 0.9894, 0.168], ["O", 0.2331, 0.535, 0.0292], ["O", 0.7344, 0.358, 0.5993], ["O", 0.3426, 0.7056, 0.9598], ["O", 0.3651, 0.3258, 0.4758], ["O", 0.7988, 0.2718, 0.059], ["In", 0.4429, 0.4802, 0.4358], ["O", 0.2947, 0.8231, 0.3543], ["O", 0.4336, 0.4258, 0.2515], ["O", 0.7409, 0.9414, 0.0838], ["O", 0.8248, 0.857, 0.3675], ["O", 0.1659, 0.6604, 0.5344], ["O", 0.5042, 0.6539, 0.4048], ["P", 0.5963, 0.6074, 0.8725], ["P", 0.2732, 0.7996, 0.2278], ["O", 0.342, 0.8425, 0.5734], ["O", 0.6228, 0.201, 0.4495], ["O", 0.6227, 0.0907, 0.9859], ["O", 0.8018, 0.1825, 0.7742], ["O", 0.1104, 0.8984, 0.9089], ["O", 0.7207, 0.5618, 0.556], ["O", 0.2152, 0.0997, 0.1796], ["In", 0.4716, 0.7522, 0.0603], ["In", 0.829, 0.666, 0.4438], ["O", 0.0565, 0.3824, 0.3687], ["In", 0.6912, 0.6869, 0.6808], ["O", 0.5244, 0.503, 0.889], ["O", 0.1992, 0.0196, 0.7023], ["O", 0.365, 0.8702, 0.1643], ["O", 0.534, 0.672, 0.7702], ["O", 0.6783, 0.0313, 0.601], ["O", 0.2976, 0.6794, 0.1982], ["O", 0.0236, 0.7776, 0.7584], ["O", 0.5081, 0.3187, 0.0863], ["O", 0.5148, 0.2084, 0.6569], ["In", 0.4176, 0.5141, 0.7449], ["P", 0.854, 0.9413, 0.0038], ["P", 0.5854, 0.6913, 0.3117], ["P", 0.8883, 0.1129, 0.8323], ["O", 0.3906, 0.3398, 0.7683], ["O", 0.7988, 0.2822, 0.3525], ["In", 0.8892, 0.2926, 0.197], ["P", 0.935, 0.9134, 0.4206], ["O", 0.1555, 0.9963, 0.4999], ["In", 0.3557, 0.9088, 0.7309], ["O", 0.6149, 0.305, 0.2615], ["In", 0.0708, 0.9952, 0.1997], ["O", 0.1717, 0.4593, 0.5784], ["O", 0.9213, 0.455, 0.2262], ["O", 0.9448, 0.9741, 0.0853], ["In", 0.4399, 0.1746, 0.4626], ["O", 0.2297, 0.7941, 0.7639], ["O", 0.9679, 0.0044, 0.3362], ["In", 0.8933, 0.8696, 0.6884], ["O", 0.7152, 0.872, 0.7338], ["O", 0.1572, 0.8446, 0.1979], ["O", 0.2721, 0.5272, 0.4018], ["O", 0.3546, 0.5653, 0.5828], ["O", 0.5842, 0.8244, 0.33], ["O", 0.4524, 0.0214, 0.3743], ["O", 0.862, 0.8421, 0.9334], ["P", 0.2523, 0.6183, 0.9355], ["O", 0.5963, 0.8399, 0.5666], ["O", 0.0393, 0.1932, 0.2007], ["O", 0.7052, 0.6515, 0.3232], ["P", 0.1664, 0.2161, 0.2299], ["P", 0.3499, 0.0933, 0.9304], ["In", 0.6999, 0.9462, 0.2848], ["O", 0.3385, 0.9725, 0.8922], ["O", 0.137, 0.69, 0.9187], ["O", 0.5516, 0.8929, 0.9846], ["P", 0.6255, 0.9287, 0.6576], ["O", 0.5222, 0.9591, 0.725], ["O", 0.9084, 0.9624, 0.5342], ["O", 0.145, 0.1892, 0.5884], ["O", 0.4291, 0.1475, 0.8382], ["P", 0.1243, 0.7939, 0.8347]]}, "structure_after_r2scan": {"lattice_angstrom": [[11.907, 0.649, -0.134], [0.649, 11.75, 0.666], [-0.134, 0.666, 11.904]], "sites_fractional": [["O", 0.83, 0.6987, 0.6013], ["O", 0.339, 0.0743, 0.557], ["O", 0.1957, 0.213, 0.3592], ["P", 0.2332, 0.5632, 0.5174], ["In", 0.252, 0.5275, 0.1981], ["O", 0.9773, 0.8659, 0.5333], ["O", 0.9544, 0.1323, 0.8536], ["P", 0.0047, 0.5234, 0.2904], ["In", 0.3979, 0.0605, 0.2005], ["O", 0.5789, 0.6695, 0.9739], ["In", 0.1658, 0.8356, 0.5539], ["O", 0.0847, 0.5682, 0.2016], ["O", 0.6072, 0.4144, 0.4495], ["In", 0.6348, 0.3028, 0.9804], ["In", 0.7112, 0.143, 0.5987], ["In", 0.1875, 0.3324, 0.4768], ["P", 0.6938, 0.2274, 0.3236], ["O", 0.9719, 0.6219, 0.3627], ["In", 0.4363, 0.8433, 0.4597], ["O", 0.8411, 0.9679, 0.9244], ["O", 0.5963, 0.481, 0.6419], ["O", 0.7174, 0.5966, 0.8336], ["P", 0.639, 0.0001, 0.0682], ["P", 0.6781, 0.4258, 0.554], ["O", 0.4105, 0.1086, 0.025], ["O", 0.4355, 0.2206, 0.2593], ["O", 0.234, 0.1316, 0.9068], ["In", 0.1123, 0.0521, 0.8359], ["O", 0.7174, 0.1178, 0.2685], ["P", 0.4856, 0.2331, 0.7522], ["O", 0.9384, 0.9764, 0.7375], ["O", 0.208, 0.3465, 0.1766], ["O", 0.5811, 0.26, 0.8249], ["O", 0.5393, 0.7005, 0.1885], ["O", 0.3026, 0.5659, 0.8232], ["P", 0.4814, 0.3277, 0.201], ["P", 0.2171, 0.0774, 0.5903], ["O", 0.5733, 0.9974, 0.1798], ["O", 0.3148, 0.5465, 0.0362], ["O", 0.7431, 0.3127, 0.6015], ["O", 0.3535, 0.7336, 0.9215], ["O", 0.3674, 0.3267, 0.4678], ["O", 0.7829, 0.3291, 0.0463], ["In", 0.4406, 0.4788, 0.4239], ["O", 0.2921, 0.835, 0.3572], ["O", 0.423, 0.4378, 0.244], ["O", 0.7611, 0.9407, 0.1145], ["O", 0.8079, 0.8807, 0.4036], ["O", 0.158, 0.6746, 0.5182], ["O", 0.5004, 0.643, 0.3937], ["P", 0.5962, 0.6004, 0.8764], ["P", 0.2724, 0.8227, 0.23], ["O", 0.3384, 0.8189, 0.5957], ["O", 0.6296, 0.193, 0.4323], ["O", 0.652, 0.1177, 0.0136], ["O", 0.7622, 0.1073, 0.7659], ["O", 0.106, 0.8851, 0.9095], ["O", 0.7592, 0.5192, 0.5354], ["O", 0.2186, 0.1227, 0.1865], ["In", 0.4739, 0.7995, 0.0409], ["In", 0.829, 0.67, 0.4361], ["O", 0.0572, 0.4156, 0.365], ["In", 0.6863, 0.6327, 0.6617], ["O", 0.5595, 0.4768, 0.8956], ["O", 0.2234, 0.0086, 0.7122], ["O", 0.3634, 0.8909, 0.1628], ["O", 0.5183, 0.6543, 0.7683], ["O", 0.6258, 0.9935, 0.5572], ["O", 0.2921, 0.702, 0.1984], ["O", 0.9867, 0.7442, 0.8196], ["O", 0.4867, 0.3313, 0.0758], ["O", 0.5315, 0.1884, 0.6432], ["In", 0.4384, 0.5003, 0.7353], ["P", 0.8814, 0.9313, 0.0554], ["P", 0.5815, 0.6979, 0.3082], ["P", 0.8724, 0.0499, 0.8184], ["O", 0.396, 0.3355, 0.7272], ["O", 0.7984, 0.2855, 0.3371], ["In", 0.8763, 0.3381, 0.1816], ["P", 0.9008, 0.9541, 0.447], ["O", 0.1495, 0.0107, 0.5144], ["In", 0.3581, 0.8514, 0.7616], ["O", 0.6095, 0.3208, 0.2472], ["In", 0.0612, 0.0342, 0.2095], ["O", 0.1743, 0.466, 0.5756], ["O", 0.899, 0.4933, 0.229], ["O", 0.9405, 0.0337, 0.0859], ["In", 0.4494, 0.1676, 0.4663], ["O", 0.1739, 0.791, 0.7417], ["O", 0.9711, 0.9961, 0.351], ["In", 0.885, 0.8235, 0.6866], ["O", 0.7152, 0.8603, 0.7246], ["O", 0.1549, 0.8814, 0.1954], ["O", 0.262, 0.5406, 0.3925], ["O", 0.3557, 0.561, 0.5708], ["O", 0.5736, 0.8211, 0.348], ["O", 0.4671, 0.0167, 0.3785], ["O", 0.9373, 0.8152, 0.0782], ["P", 0.2889, 0.6242, 0.929], ["O", 0.5884, 0.7905, 0.5801], ["O", 0.0376, 0.2264, 0.2069], ["O", 0.7044, 0.6482, 0.3224], ["P", 0.1676, 0.2389, 0.2334], ["P", 0.3576, 0.0796, 0.9182], ["In", 0.6476, 0.9754, 0.351], ["O", 0.3675, 0.949, 0.9089], ["O", 0.159, 0.6736, 0.931], ["O", 0.5891, 0.9187, 0.9962], ["P", 0.6088, 0.8928, 0.65], ["O", 0.5084, 0.9217, 0.7206], ["O", 0.8419, 0.0488, 0.5083], ["O", 0.1575, 0.1968, 0.6002], ["O", 0.4229, 0.1312, 0.8129], ["P", 0.101, 0.7792, 0.8477]]}, "run_times": ["r²SCAN and HSE06 on the channel's crystal in our DFT code (4 atoms): 11 s on 16 vCPUs (Intel Xeon).", "melt, quench and vibrations of the glass with PET-MAD, 6 runs (114 atoms): 2,423 to 3,246 s each on 4 vCPUs (AMD EPYC).", "r²SCAN relaxation of the glass in our DFT code, 6 runs (114 atoms): 296 to 1,104 s each on 16 vCPUs (AMD EPYC, Intel Xeon).", "levels of the glass in our DFT code, once with HSE06 and twice with dielectric-dependent PBE0, 6 runs (114 atoms): 406 to 726 s each on 16 vCPUs (AMD EPYC, Intel Xeon).", "melt and quench of the insulator on the channel with PET-MAD, 10 runs (297 atoms): 1,198 to 2,196 s each on 16 vCPUs (AMD EPYC).", "r²SCAN relaxation of the stack in our DFT code, 10 runs (387 atoms): 437 to 771 s each on 16 vCPUs (AMD EPYC)."]}